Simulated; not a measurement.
{"formula": "ScHfAu2Ga2", "space_group": "P-6m2", "property": "plasma frequency and Fermi velocity", "method": {"name": "r²SCAN", "program": "The DFT code and BoltzTraP2 26.3.1", "known_error": "In our tests on 28 metals, its plasma frequencies missed the measured ones by 13% in the median and were mostly too high, most of all in the magnets Fe and FeSn, at 1.7 and 2.6 times the measured."}, "notes": ["BoltzTraP2 interpolated the bands from 1001 irreducible k-points. The sums over the Fermi surface are at 300 K, without spin–orbit coupling. The plasma frequency is Drude's, unscreened. All electrons are taken to have one mean free path λ, which isn't calculated. Correlations that make electrons heavier are left out."], "values": {"plasma_frequency_eV": 3.47, "rms_fermi_velocity_1e5_m_per_s": 4.08, "resistivity_times_mean_free_path_1e-16_ohm_m2": 19.3, "lowest_plasma_frequency_eV": 3.13, "highest_plasma_frequency_eV": 4.05, "resistivity_times_mean_free_path_along_best_axis_1e-16_ohm_m2": 13.2, "resistivity_times_mean_free_path_along_worst_axis_1e-16_ohm_m2": 25.3}, "structure": {"cell": {"a": 4.371, "c": 6.578}, "sites": [["Sc", "1a", 0, 0, 0], ["Hf", "1b", 0, 0, 0.5], ["Au", "2h", "1/3", "2/3", 0.2296], ["Ga", "2i", "2/3", "1/3", 0.2891]], "relaxed_in": "r²SCAN", "starting_structure": "a calculated one from the Open Quantum Materials Database"}, "ground_state": {"method": "r²SCAN", "program": "dft", "energy_above_hull_meV_per_atom": 20, "magnetic_order": "none"}, "notes_on_the_results": {"notes": ["The plasma frequency is 3.13 eV in the ab plane and 4.05 along c, with a root mean square of 3.47. On their own k-mesh, these sums have 0.50 states per eV and atom at the Fermi level.", "The resistivity times λ is 25.3 × 10⁻¹⁶ Ω m² in the ab plane and 13.2 along c, with a harmonic mean of 19.3."]}, "run_times": {"this_property": ["r²SCAN single point with band energies, 5 runs (6 atoms, 486 k-points): from 18 s (bands at 64 k-points) to 47 s (bands at 320 k-points) on 4 vCPUs (AMD EPYC), summing to 2.9 min.", "r²SCAN single point with band energies, 2 runs (6 atoms, 486 k-points): 10 s (bands at 384 k-points) and 20 s (bands at 1,001 k-points) on 16 vCPUs (AMD EPYC).", "BoltzTraP2, band interpolation and Boltzmann transport, 4 runs (6 atoms, 4 bands): from 6 s (162 irreducible k-points) to 14 s (1,001 irreducible k-points) on 4 vCPUs (Intel Xeon), summing to 35 s.", "Together these used 22 vCPU-minutes."]}}